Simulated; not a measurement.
{"series": "recombinative desorption, as the reaction changes (crystal: Ge; face: (001)-2×1; cover of the other sites: H; site: neighbouring atoms of two dimers in one row)", "what_changes": "the reaction", "about": "These values are gathered from the members' own records, and the series may have further members that aren't given here. A pair of members is compared in the methods that have both. The methods disagree on it if two put it in opposite orders, each by more than any stated margin, and it's otherwise too close to tell if one is within that margin. Signs are counted likewise. A percentage is null where the mean size is within the margin. Agreement between methods doesn't show that they're right.", "quantities": [{"quantity": "the barrier from the lowest earlier minimum on the surface to the saddle, in eV", "methods_and_checks": ["Plane-wave PAW DFT on slabs in the DFT code, with no zero-point terms. A learned potential proposed the structures, r²SCAN+rVV10 converged them, and any other method is a single point on those. This sort of step missed our check against measurements. Against 6 measured barriers to the desorption of H₂ from Si, Ge and diamond, and of HCl and HBr from Ge, with zero-point terms added and the lowest of our mechanisms for each, r²SCAN+rVV10 was off by 0.33 eV on average (15% of their mean size), and too high in 4. On the same structures the error was 0.34 eV (15%) in HSE06-D3(BJ), 0.43 eV (19%) in rev-vdW-DF2, 0.49 eV (21%) in RPBE. Of 8 differences over 0.3 eV between those cases, r²SCAN+rVV10 had the right sign in 8, and was off by 0.63 eV (39%) on average. Most of the references rest on desorption peaks with an assumed prefactor, and are uncertain by about 15%. The largest misses, on diamond, are each for one mechanism. RPBE has no dispersion term, so can put a state that dispersion binds, as it does a large adsorbed molecule, far too high. The methods' agreement is therefore also counted without it. A value “on a cluster” is a hybrid's on the slab, corrected to the named method on a cluster that is cut from it, and so isn't independent of that hybrid's."], "members": [{"member": "Br* + H* → HBr(g), at neighbouring atoms of two dimers in one row (Ge–Br and Ge–H)", "note": "The path rises with no saddle."}, {"member": "CH₃* + H* → CH₄(g), at neighbouring atoms of two dimers in one row (Ge–CH₃ and Ge–H)", "r²SCAN+rVV10": 2.55, "HSE06-D3(BJ)": 2.64, "rev-vdW-DF2": 2.22, "RPBE": 2.29, "ωB97M-V on a cluster": 2.94}, {"member": "Cl* + H* → HCl(g), at neighbouring atoms of two dimers in one row (Ge–Cl and Ge–H)", "note": "The path rises with no saddle."}, {"member": "F* + H* → HF(g), at neighbouring atoms of two dimers in one row (Ge–F and Ge–H)", "r²SCAN+rVV10": 1.88, "HSE06-D3(BJ)": 1.94, "rev-vdW-DF2": 1.57, "RPBE": 1.67, "ωB97M-V on a cluster": 2.08}, {"member": "H* + H* → H₂(g), at neighbouring atoms of two dimers in one row (Ge–H and Ge–H)", "r²SCAN+rVV10": 1.66, "HSE06-D3(BJ)": 1.72, "rev-vdW-DF2": 1.33, "RPBE": 1.4, "ωB97M-V on a cluster": 2.23}, {"member": "I* + H* → HI(g), at neighbouring atoms of two dimers in one row (Ge–I and Ge–H)", "note": "The path rises with no saddle."}], "agreement": {"margin": 0.03, "all methods but RPBE and ωB97M-V on a cluster": {"on_each_member's_sign": {"agree": 3, "disagree": 0}, "on_each_pair's_order": {"agree": 3, "disagree": 0}}, "all methods": {"on_each_member's_sign": {"agree": 3, "disagree": 0}, "on_each_pair's_order": {"agree": 2, "disagree": 1}}, "HSE06-D3(BJ) against r²SCAN+rVV10": {"on_each_member's_sign": {"agree": 3, "disagree": 0}, "on_each_pair's_order": {"agree": 3, "disagree": 0}, "mean_difference": 0.07, "mean_absolute_difference_as_percent_of_the_mean_size": 3.4, "mean_absolute_difference_in_changes_between_members_as_percent_of_their_mean_size": 3.4}, "rev-vdW-DF2 against r²SCAN+rVV10": {"on_each_member's_sign": {"agree": 3, "disagree": 0}, "on_each_pair's_order": {"agree": 3, "disagree": 0}, "mean_difference": -0.323, "mean_absolute_difference_as_percent_of_the_mean_size": 15.9, "mean_absolute_difference_in_changes_between_members_as_percent_of_their_mean_size": 2.2}, "RPBE against r²SCAN+rVV10": {"on_each_member's_sign": {"agree": 3, "disagree": 0}, "on_each_pair's_order": {"agree": 3, "disagree": 0}, "mean_difference": -0.243, "mean_absolute_difference_as_percent_of_the_mean_size": 12.0, "mean_absolute_difference_in_changes_between_members_as_percent_of_their_mean_size": 5.6}, "ωB97M-V on a cluster against r²SCAN+rVV10": {"on_each_member's_sign": {"agree": 3, "disagree": 0}, "on_each_pair's_order": {"agree": 2, "disagree": 1}, "mean_difference": 0.387, "mean_absolute_difference_as_percent_of_the_mean_size": 19.0, "mean_absolute_difference_in_changes_between_members_as_percent_of_their_mean_size": 41.6}}}, {"quantity": "the largest rise on the whole way from the reactants to the products, any desorption included, in eV", "methods_and_checks": ["Plane-wave PAW DFT on slabs in the DFT code, with no zero-point terms. A learned potential proposed the structures, r²SCAN+rVV10 converged them, and any other method is a single point on those. This sort of step missed our check against measurements. Against 6 measured barriers to the desorption of H₂ from Si, Ge and diamond, and of HCl and HBr from Ge, with zero-point terms added and the lowest of our mechanisms for each, r²SCAN+rVV10 was off by 0.33 eV on average (15% of their mean size), and too high in 4. On the same structures the error was 0.34 eV (15%) in HSE06-D3(BJ), 0.43 eV (19%) in rev-vdW-DF2, 0.49 eV (21%) in RPBE. Of 8 differences over 0.3 eV between those cases, r²SCAN+rVV10 had the right sign in 8, and was off by 0.63 eV (39%) on average. Most of the references rest on desorption peaks with an assumed prefactor, and are uncertain by about 15%. The largest misses, on diamond, are each for one mechanism. RPBE has no dispersion term, so can put a state that dispersion binds, as it does a large adsorbed molecule, far too high. The methods' agreement is therefore also counted without it. A value “on a cluster” is a hybrid's on the slab, corrected to the named method on a cluster that is cut from it, and so isn't independent of that hybrid's."], "members": [{"member": "Br* + H* → HBr(g), at neighbouring atoms of two dimers in one row (Ge–Br and Ge–H)", "note": "No saddle was found.", "r²SCAN+rVV10": 2.55, "HSE06-D3(BJ)": 2.58, "rev-vdW-DF2": 2.1, "RPBE": 1.81, "ωB97M-V on a cluster": 2.65}, {"member": "CH₃* + H* → CH₄(g), at neighbouring atoms of two dimers in one row (Ge–CH₃ and Ge–H)", "r²SCAN+rVV10": 2.55, "HSE06-D3(BJ)": 2.64, "rev-vdW-DF2": 2.22, "RPBE": 2.29, "ωB97M-V on a cluster": 2.94}, {"member": "Cl* + H* → HCl(g), at neighbouring atoms of two dimers in one row (Ge–Cl and Ge–H)", "note": "No saddle was found.", "r²SCAN+rVV10": 2.36, "HSE06-D3(BJ)": 2.35, "rev-vdW-DF2": 1.92, "RPBE": 1.66, "ωB97M-V on a cluster": 2.46}, {"member": "F* + H* → HF(g), at neighbouring atoms of two dimers in one row (Ge–F and Ge–H)", "r²SCAN+rVV10": 2.05, "HSE06-D3(BJ)": 1.94, "rev-vdW-DF2": 1.59, "RPBE": 1.67, "ωB97M-V on a cluster": 2.09}, {"member": "H* + H* → H₂(g), at neighbouring atoms of two dimers in one row (Ge–H and Ge–H)", "r²SCAN+rVV10": 1.66, "HSE06-D3(BJ)": 1.72, "rev-vdW-DF2": 1.33, "RPBE": 1.4, "ωB97M-V on a cluster": 2.23}, {"member": "I* + H* → HI(g), at neighbouring atoms of two dimers in one row (Ge–I and Ge–H)", "note": "No saddle was found.", "r²SCAN+rVV10": 2.68, "HSE06-D3(BJ)": 2.78, "rev-vdW-DF2": 2.22, "RPBE": 1.89, "ωB97M-V on a cluster": 2.81}], "agreement": {"margin": 0.03, "all methods but RPBE and ωB97M-V on a cluster": {"on_each_member's_sign": {"agree": 6, "disagree": 0}, "on_each_pair's_order": {"agree": 13, "disagree": 0, "too_close_to_tell": 2}}, "all methods": {"on_each_member's_sign": {"agree": 6, "disagree": 0}, "on_each_pair's_order": {"agree": 11, "disagree": 2, "too_close_to_tell": 2}}, "HSE06-D3(BJ) against r²SCAN+rVV10": {"on_each_member's_sign": {"agree": 6, "disagree": 0}, "on_each_pair's_order": {"agree": 14, "disagree": 0, "too_close_to_tell": 1}, "mean_difference": 0.0267, "mean_absolute_difference_as_percent_of_the_mean_size": 2.9, "mean_absolute_difference_in_changes_between_members_as_percent_of_their_mean_size": 20.3}, "rev-vdW-DF2 against r²SCAN+rVV10": {"on_each_member's_sign": {"agree": 6, "disagree": 0}, "on_each_pair's_order": {"agree": 13, "disagree": 0, "too_close_to_tell": 2}, "mean_difference": -0.412, "mean_absolute_difference_as_percent_of_the_mean_size": 17.8, "mean_absolute_difference_in_changes_between_members_as_percent_of_their_mean_size": 15.5}, "RPBE against r²SCAN+rVV10": {"on_each_member's_sign": {"agree": 6, "disagree": 0}, "on_each_pair's_order": {"agree": 12, "disagree": 1, "too_close_to_tell": 2}, "mean_difference": -0.522, "mean_absolute_difference_as_percent_of_the_mean_size": 22.6, "mean_absolute_difference_in_changes_between_members_as_percent_of_their_mean_size": 64.9}, "ωB97M-V on a cluster against r²SCAN+rVV10": {"on_each_member's_sign": {"agree": 6, "disagree": 0}, "on_each_pair's_order": {"agree": 12, "disagree": 2, "too_close_to_tell": 1}, "mean_difference": 0.222, "mean_absolute_difference_as_percent_of_the_mean_size": 9.6, "mean_absolute_difference_in_changes_between_members_as_percent_of_their_mean_size": 52.3}}}, {"quantity": "the reaction energy, in eV", "methods_and_checks": ["Plane-wave PAW DFT on slabs in the DFT code, with no zero-point terms. A learned potential proposed the structures, r²SCAN+rVV10 converged them, and any other method is a single point on those. This sort of step missed our check against measurements. Against 6 measured barriers to the desorption of H₂ from Si, Ge and diamond, and of HCl and HBr from Ge, with zero-point terms added and the lowest of our mechanisms for each, r²SCAN+rVV10 was off by 0.33 eV on average (15% of their mean size), and too high in 4. On the same structures the error was 0.34 eV (15%) in HSE06-D3(BJ), 0.43 eV (19%) in rev-vdW-DF2, 0.49 eV (21%) in RPBE. Of 8 differences over 0.3 eV between those cases, r²SCAN+rVV10 had the right sign in 8, and was off by 0.63 eV (39%) on average. Most of the references rest on desorption peaks with an assumed prefactor, and are uncertain by about 15%. The largest misses, on diamond, are each for one mechanism. RPBE has no dispersion term, so can put a state that dispersion binds, as it does a large adsorbed molecule, far too high. The methods' agreement is therefore also counted without it. A value “on a cluster” is a hybrid's on the slab, corrected to the named method on a cluster that is cut from it, and so isn't independent of that hybrid's."], "members": [{"member": "Br* + H* → HBr(g), at neighbouring atoms of two dimers in one row (Ge–Br and Ge–H)", "r²SCAN+rVV10": 2.55, "HSE06-D3(BJ)": 2.58, "rev-vdW-DF2": 2.1, "RPBE": 1.81, "ωB97M-V on a cluster": 2.65}, {"member": "CH₃* + H* → CH₄(g), at neighbouring atoms of two dimers in one row (Ge–CH₃ and Ge–H)", "r²SCAN+rVV10": 1.3, "HSE06-D3(BJ)": 1.32, "rev-vdW-DF2": 0.87, "RPBE": 0.6, "ωB97M-V on a cluster": 1.44}, {"member": "Cl* + H* → HCl(g), at neighbouring atoms of two dimers in one row (Ge–Cl and Ge–H)", "r²SCAN+rVV10": 2.36, "HSE06-D3(BJ)": 2.35, "rev-vdW-DF2": 1.92, "RPBE": 1.66, "ωB97M-V on a cluster": 2.46}, {"member": "F* + H* → HF(g), at neighbouring atoms of two dimers in one row (Ge–F and Ge–H)", "r²SCAN+rVV10": 2.05, "HSE06-D3(BJ)": 1.89, "rev-vdW-DF2": 1.59, "RPBE": 1.41, "ωB97M-V on a cluster": 2.09}, {"member": "H* + H* → H₂(g), at neighbouring atoms of two dimers in one row (Ge–H and Ge–H)", "r²SCAN+rVV10": 1.65, "HSE06-D3(BJ)": 1.67, "rev-vdW-DF2": 1.18, "RPBE": 1.08, "ωB97M-V on a cluster": 1.8}, {"member": "I* + H* → HI(g), at neighbouring atoms of two dimers in one row (Ge–I and Ge–H)", "r²SCAN+rVV10": 2.68, "HSE06-D3(BJ)": 2.78, "rev-vdW-DF2": 2.22, "RPBE": 1.89, "ωB97M-V on a cluster": 2.81}], "agreement": {"margin": 0.03, "all methods but RPBE and ωB97M-V on a cluster": {"on_each_member's_sign": {"agree": 6, "disagree": 0}, "on_each_pair's_order": {"agree": 15, "disagree": 0}}, "all methods": {"on_each_member's_sign": {"agree": 6, "disagree": 0}, "on_each_pair's_order": {"agree": 15, "disagree": 0}}, "HSE06-D3(BJ) against r²SCAN+rVV10": {"on_each_member's_sign": {"agree": 6, "disagree": 0}, "on_each_pair's_order": {"agree": 15, "disagree": 0}, "mean_difference": 0.0, "mean_absolute_difference_as_percent_of_the_mean_size": 2.7, "mean_absolute_difference_in_changes_between_members_as_percent_of_their_mean_size": 14.3}, "rev-vdW-DF2 against r²SCAN+rVV10": {"on_each_member's_sign": {"agree": 6, "disagree": 0}, "on_each_pair's_order": {"agree": 15, "disagree": 0}, "mean_difference": -0.452, "mean_absolute_difference_as_percent_of_the_mean_size": 21.5, "mean_absolute_difference_in_changes_between_members_as_percent_of_their_mean_size": 2.7}, "RPBE against r²SCAN+rVV10": {"on_each_member's_sign": {"agree": 6, "disagree": 0}, "on_each_pair's_order": {"agree": 15, "disagree": 0}, "mean_difference": -0.69, "mean_absolute_difference_as_percent_of_the_mean_size": 32.9, "mean_absolute_difference_in_changes_between_members_as_percent_of_their_mean_size": 14.1}, "ωB97M-V on a cluster against r²SCAN+rVV10": {"on_each_member's_sign": {"agree": 6, "disagree": 0}, "on_each_pair's_order": {"agree": 15, "disagree": 0}, "mean_difference": 0.11, "mean_absolute_difference_as_percent_of_the_mean_size": 5.2, "mean_absolute_difference_in_changes_between_members_as_percent_of_their_mean_size": 7.1}}}]}